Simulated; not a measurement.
{"title": "HCl breaking the Si–Si back bond of (*Si)₂(*SiH)SiH, on Si(100)-(2×1), with one H on each dimer atom (strained by -2%)", "sort": "cleavage of a back bond", "process": "chemical etching, by neutral molecules or atoms in a vacuum, with no ions, light or solvent", "equation": "(*Si)₂(*SiH)SiH + HCl(g) → (*Si)(*SiH)SiHCl + *SiH", "notation": "A star marks an atom that is bound to the rest of the solid, a dot a dangling bond, and (g) one molecule or atom in the gas.", "surface": "Si(100)-(2×1), with one H on each dimer atom. The slab was compressed by 2% along both directions of its plane, and its held atoms kept their heights.", "molecules": ["HCl, hydrogen chloride"], "series": [{"series": "A molecule breaks one of a surface atom's bonds (the proton's relay: none; the surface: Si(100)-(2×1), with one H on each dimer atom; the site: 1; the bond: to *Si (a back bond); the atom's end groups: H; the atom's bonds to the solid: 3; the strain, in %: -2)", "what_changes": "the etchant", "here": "HCl"}, {"series": "A molecule breaks one of a surface atom's bonds (the etchant: HCl; the proton's relay: none; the surface: Si(100)-(2×1), with one H on each dimer atom; the site: 1; the atom's end groups: H; the atom's bonds to the solid: 3; the strain, in %: -2; the kind of bond: one to the solid)", "what_changes": "the bond", "here": "to *Si (a back bond)"}, {"series": "A molecule breaks one of a surface atom's bonds (the etchant: HCl; the proton's relay: none; the surface: Si(100)-(2×1), with one H on each dimer atom; the site: 1; the bond: to *Si (a back bond); the atom's end groups: H; the atom's bonds to the solid: 3)", "what_changes": "the strain, in %", "here": "-2"}], "method": {"slab": "The slab was cut from the bulk crystal, with 7 atomic layers and an H-capped back. The lowest 2 layers and their H are held. For this record DFT relaxed all but the 32 held atoms of the slab's 80 (Si₅₆H₂₄), in a periodic cell of 10.65 by 10.65 Å at 90° (1.14 nm²) that is 25 Å high. The cell's sides and the held atoms' places were set beforehand, with our DFT code, another plane-wave PAW code.", "dft": "Plane-wave PAW DFT in VASP 6.6.1, with a cutoff of 500 eV, a 2×2 mesh of k-points shifted from Γ by 0.5 and 0.5 of a step, Gaussian smearing of 0.01 eV and a dipole correction. Each gas is one molecule in a box, at the same cutoff. The PAW datasets are VASP's Cl_h, H_GW and Si, whose projectors are applied in real space on slabs. Structures were converged on r²SCAN+rVV10's own forces, to 0.03 eV/Å unless a doubt says otherwise, by our optimiser, in which a learned potential only chooses the next point. A few later relaxations took BFGS steps instead. Each energy is then a single point from a fresh start, with its total moment held at a whole number. Where a closed shell on a slab had orbitals that polarise easily, or a narrow gap, a start with opposed moments was tried too, and a triplet if that won, if the gap was narrow or, in r²SCAN+rVV10, if one atom had filled and empty levels close together. A molecule with a small gap was tried at other total moments. Other methods began from r²SCAN+rVV10's moments, and on a slab kept an open shell's total. The lowest state is given, and that search can miss a lower one. The values in HSE06-D3(BJ), rev-vdW-DF2 and RPBE are such single points on r²SCAN+rVV10's structures, and not those methods' own minima or saddles. RPBE has no dispersion term, so can put a state that dispersion binds, as it does a large adsorbed molecule, far too high. Short launches in RPBE start each run, seed its spins, and print the charges of r²SCAN+rVV10's orbitals, which they then hold still. Their energies and forces, of which VASP can warn, aren't used. HSE06's exact exchange is on VASP's coarser grid (PRECFOCK = Fast), which by an estimate puts about 1% of such cases off by 0.02 to 0.05 eV, or over 10% of a small value.", "search": "Paths were searched with the potential PET-MAD (PET-MAD-S 1.6, learned from r²SCAN without spin), with D3(BJ) added. From 2 choices of reacting atoms it relaxed 284 poses with the bonds half made, tried to climb from 4 of them to saddles, and drove the bonds from 78 other starts, and found 1 path. One of the lowest paths was then tried in DFT. A path, or another reaction altogether, may exist. Beside those counts, a second search from 22 new starts, with another learned potential, offered DFT no further path.", "zero_point_terms": "They are harmonic, from the vibrations of 12 atoms at and around the reacting bonds, with all the others held. DFT's are from central differences of 0.03 Å, which soften the turning of an X–H, so that a free H₂'s or HF's reads up to about 200i cm⁻¹. "}, "known_errors": ["Where 17 saddles from the same search were set against experiments, mostly for small molecules on silicon and metals, r²SCAN+rVV10's energy from the gas was off by 0.38 eV on average (70% of their mean size), and too low in 16. Against seven measured activation energies of eliminations from silanes, halodisilanes and germanes in the gas, r²SCAN+rVV10 with zero-point terms was off by 0.18 eV on average (8%), and missed our mark on the changes between like reactions (0.28 eV off, or about 100% of their mean size). On those molecules ωB97M-V (7%) and CCSD(T) (5%) met our marks. The highest step of one atom's removal didn't predict the measured activation energies of eight whole etches of Si and SiO₂, and missed our mark. Three of those, all by halogens or their atoms, had a stage for which no path to a stable product was found, and the other five were off by 0.8 eV on average (about 80%). These checks, and any counts of repeated searches, are from calculations in our DFT code, another code. The quickest 26 of 28 steps that were searched afresh in both codes had the same sort of outcome, though in one a search found only a part of the path. Their r²SCAN+rVV10 barriers and other energies differed by a mean 0.018 eV (under 2%), and by at most 0.05 eV but for two reaction energies (0.13 and 0.28 eV), whose searches probably found different products. The other 2 weren't compared.", "In a random 44 steps with a whole barrier, a harder search from another seed moved that by a mean 0.04 eV (3%), and lowered no highest saddle by over 0.05 eV, but in two it found only a barrier 0.3 or 0.5 eV (5 or 48%) higher. Of eight with a partial or stray path, it lowered one by 1.05 eV (75% of those barriers' mean). Of 11 with no barrier, it gave a saddle in one. ", "Energies are electronic ones, extrapolated to no smearing, with no zero-point, thermal or entropy terms and no spin–orbit coupling. They hold for this slab and coverage, and the slab's size wasn't varied for this case."], "doubts": ["This is the flat monohydride, whereas a wafer that was last cleaned in HF is rougher and richer in H."], "reacting_bonds": {"mechanism_searched": "The reacting Si atom gains Cl, and the Si atom from which it parts gains H.", "where_the_product's_search_began": "directly", "bonds_to_form": ["Si49–Cl81", "Si48–H82"], "bonds_to_break": ["Cl81–H82", "Si49–Si48"]}, "outcome": "No path for this step was found, so the barrier is unknown. The search ended thus: “It reacted in another way first.” The product is the lowest that a separate search with the potential found, relaxed by DFT. That was the first search's, and a lower one was then found.", "values": [{"quantity": "barrier", "definition": "No path was found.", "eV": null}, {"quantity": "adsorption energy", "definition": "The energy of the adsorbed complex less that of the reactants apart. It's negative where the gas binds, before it reacts. Only places near the reacting sites were searched.", "eV": {"r²SCAN+rVV10": -0.15, "HSE06-D3(BJ)": -0.21, "rev-vdW-DF2": -0.17, "RPBE": 0.1}, "agreement": "The slab's 3 methods with dispersion agree on the sign, and span 0.06 eV, or 40% of r²SCAN+rVV10's value. RPBE, without dispersion, has the opposite sign to r²SCAN+rVV10.", "zero_point_term_to_add_eV": {"r²SCAN+rVV10": 0.03}}, {"quantity": "reaction energy", "definition": "The energy of the surface after the step less that of the reactants apart. It's negative where the step releases energy.", "eV": {"r²SCAN+rVV10": -0.13, "HSE06-D3(BJ)": -0.11, "rev-vdW-DF2": -0.13, "RPBE": 0.32}, "agreement": "The slab's 3 methods with dispersion agree on the sign, and span 0.02 eV, or 15% of r²SCAN+rVV10's value. RPBE, without dispersion, has the opposite sign to r²SCAN+rVV10.", "zero_point_term_to_add_eV": {"r²SCAN+rVV10": 0.07}}, {"quantity": "reaction energy to the lowest product found", "definition": "The same equation's energy, to the lowest product found, which was built from another form of it by exchanging the places of unlike groups on one or two atoms, and relaxed by DFT. No path to that product was calculated. This case's series take this value. Its route or site: directly. In it Si48 is bonded to H82, Si36, Si33 and Si56; Si49 is bonded to H73, Cl81, Si52 and Si41; Cl81 is bonded to Si49; H82 is bonded to Si48.", "eV": {"r²SCAN+rVV10": -0.19, "HSE06-D3(BJ)": -0.15, "rev-vdW-DF2": -0.19, "RPBE": 0.27}, "agreement": "The slab's 3 methods with dispersion agree on the sign, and span 0.04 eV, or 21% of r²SCAN+rVV10's value. RPBE, without dispersion, has the opposite sign to r²SCAN+rVV10."}], "states": {"about": "All of these are r²SCAN+rVV10's, unless a key names another method. An atom's number is its place in the cell, and a bonded neighbour is any atom within about 1.3 times the sum of the covalent radii, which at a saddle can be a mere contact. Energies count from the surface before the step, with any arriving gas far away. Stiff vibrations are the harmonic ones above 1300 cm⁻¹, of the atoms around the reacting bonds alone. A slab's gap and edges are those of the whole thin slab at its k-points, surface states and underside included, so they aren't the material's own. Those points omit Γ, so they can overstate even the slab's gap, and serve only to compare states. Where a molecule has no bound empty level, its LUMO is a state of its box. The dipole is the whole cell's, and is positive where its positive end is on top. Bader's charges are left out where their basins were doubtful, and on a slab with covalent bonds between like atoms, where their signs can mislead. Hirshfeld's are on another scale, and are usually several times smaller. ", "in_order": [{"state": "the surface before the step", "is": "a minimum", "lengths_Å": {"Si49–Si48": 2.33}, "stiff_vibrations_per_cm": [2156, 2158, 2164], "bonded_neighbours_Å": {"Si48": "Si36 2.33, Si49 2.33, Si56 2.33, Si33 2.35", "Si49": "H73 1.49, Si48 2.33, Si41 2.33, Si52 2.40"}, "hirshfeld_charges_e": {"Si48": -0.01, "Si49": 0.07}, "gap_eV": {"r²SCAN+rVV10": 1.65, "HSE06-D3(BJ)": 2.11}, "band_edges_from_the_vacuum_eV": {"r²SCAN+rVV10": {"highest_filled": -5.05, "lowest_empty": -3.39}, "HSE06-D3(BJ)": {"highest_filled": -5.29, "lowest_empty": -3.18}}, "dipole_e_Å": 0.04}, {"state": "the arriving gas", "is": "a molecule of HCl", "lengths_Å": {"Cl81–H82": 1.28}, "stiff_vibrations_per_cm": [2979], "bonded_neighbours_Å": {"Cl81": "H82 1.28", "H82": "Cl81 1.28"}, "hirshfeld_charges_e": {"Cl81": -0.11, "H82": 0.11}, "homo_lumo_gap_eV": {"r²SCAN+rVV10": 7.79, "HSE06-D3(BJ)": 8.3}}, {"state": "the adsorbed complex", "is": "a minimum off the path, the lowest that was found with the gas whole, which may lie at another site", "energy_eV": -0.15, "lengths_Å": {"Cl81–H82": 1.29, "H82–H75": 1.81, "H82–Si51": 2.97}, "stiff_vibrations_per_cm": [2160, 2163, 2180, 2808], "bonded_neighbours_Å": {"Si51": "H75 1.50, Si43 2.33, Si46 2.33, Si56 2.40", "H75": "Si51 1.50", "Cl81": "H82 1.29", "H82": "Cl81 1.29"}, "hirshfeld_charges_e": {"Si51": 0.07, "H75": -0.07, "Cl81": -0.07, "H82": 0.08}, "gap_eV": {"r²SCAN+rVV10": 1.65, "HSE06-D3(BJ)": 2.11}, "dipole_e_Å": -0.08}, {"state": "the surface after the step", "is": "a minimum", "energy_eV": -0.13, "lengths_Å": {"Si49–Cl81": 2.08, "Si48–H82": 1.48, "Cl81–H82": 2.65, "Si49–Si48": 3.58}, "stiff_vibrations_per_cm": [2134, 2152, 2182, 2187], "bonded_neighbours_Å": {"Si48": "H82 1.48, Si33 2.32, Si36 2.32, Si56 2.33", "Si49": "H73 1.49, Cl81 2.08, Si52 2.38, Si41 2.40", "Cl81": "Si49 2.08", "H82": "Si48 1.48"}, "hirshfeld_charges_e": {"Si48": 0.04, "Si49": 0.17, "Cl81": -0.09, "H82": -0.09}, "gap_eV": {"r²SCAN+rVV10": 1.65, "HSE06-D3(BJ)": 2.11}, "band_edges_from_the_vacuum_eV": {"r²SCAN+rVV10": {"highest_filled": -5.28, "lowest_empty": -3.63}, "HSE06-D3(BJ)": {"highest_filled": -5.54, "lowest_empty": -3.43}}, "dipole_e_Å": -0.1}]}, "structures": {"about": "Positions in Å of the reacting groups and the atoms that hold them, with the vacuum along +z. The minima and saddles are r²SCAN+rVV10's. The slab is periodic in its plane, so two bonded atoms may be printed a cell apart.", "the surface before the step": "Si33 0.00 5.33 12.53; Si36 2.66 2.66 12.30; Si41 4.06 6.59 13.80; Si48 1.40 3.93 13.80; Si49 3.15 4.84 15.05; Si52 4.84 3.15 15.05; Si56 0.48 2.18 15.05; H73 2.75 5.24 16.43", "the surface after the step": "Si33 -0.08 5.33 12.44; Si36 2.67 2.68 12.28; Si41 4.12 6.58 13.95; Si48 1.29 3.92 13.66; Si49 3.95 5.05 15.78; Si52 5.01 3.03 15.12; Si56 0.49 2.22 15.05; H73 4.96 5.56 16.76; Cl81 2.26 4.97 16.99; H82 2.19 4.88 14.35"}, "run_times": ["r²SCAN+rVV10 relaxation in VASP, with the learned potential PET-MAD choosing the steps (80 atoms): 462 s on 16 vCPUs (AMD EPYC).", "r²SCAN+rVV10 single point in VASP, after a rough start in RPBE, 6 runs (80 to 82 atoms): 171 to 304 s each on 32 vCPUs (AMD EPYC, Intel Xeon).", "search for the step's paths with the learned potential PET-MAD and D3(BJ), 2 runs (82 atoms): 3,452 to 8,610 s each on 16 vCPUs (AMD EPYC).", "starts for a second search with the learned potential PET-MAD and D3(BJ), 2 runs (82 atoms): 212 to 283 s each on 8 vCPUs (AMD EPYC).", "searches for saddles and their ends with a learned potential, and not DFT, 2 runs (82 atoms): 103 to 115 s each on one shared H100.", "search for the lowest product with the learned potential PET-MAD and D3(BJ) (82 atoms): 170 s on 16 vCPUs (AMD EPYC).", "r²SCAN+rVV10 relaxation in VASP, with the learned potential PET-MAD choosing the steps, 4 runs (80 to 82 atoms): 269 to 466 s each on 32 vCPUs (AMD EPYC).", "r²SCAN+rVV10 relaxation of a molecule in VASP, with the learned potential PET-MAD choosing the steps (2 atoms): 57 s on 8 vCPUs (AMD EPYC).", "r²SCAN+rVV10 single point of a molecule in VASP, after a rough start in RPBE (2 atoms): 91 s on 8 vCPUs (AMD EPYC).", "r²SCAN+rVV10 relaxation in VASP, by BFGS steps (82 atoms): 657 s on 32 vCPUs (Intel Xeon).", "rev-vdW-DF2 single point in VASP, after a rough start in RPBE, 4 runs (80 to 82 atoms): 197 to 326 s each on 16 vCPUs (AMD EPYC, Intel Xeon).", "RPBE single point in VASP, after a rough start in RPBE, 4 runs (80 to 82 atoms): 149 to 192 s each on 16 vCPUs (AMD EPYC, Intel Xeon).", "HSE06-D3(BJ) single point in VASP, after a rough start in RPBE, 4 runs (80 to 82 atoms): 577 to 1,339 s each on 32 vCPUs (AMD EPYC).", "rev-vdW-DF2 single point of a molecule in VASP, after a rough start in RPBE (2 atoms): 48 s on 8 vCPUs (AMD EPYC).", "RPBE single point of a molecule in VASP, after a rough start in RPBE (2 atoms): 26 s on 8 vCPUs (AMD EPYC).", "HSE06-D3(BJ) single point of a molecule in VASP, after a rough start in RPBE (2 atoms): 37 s on 8 vCPUs (AMD EPYC).", "r²SCAN+rVV10 force constants by finite differences in VASP, 3 runs (80 to 82 atoms): 2,397 to 4,188 s each on 32 vCPUs (AMD EPYC).", "r²SCAN+rVV10 force constants by finite differences in VASP (2 atoms): 359 s on 8 vCPUs (AMD EPYC).", "r²SCAN+rVV10 search for saddles and their ends in VASP, with the learned potential PET-MAD choosing the steps (82 atoms): 6,921 s on 32 vCPUs (Intel Xeon)."]}